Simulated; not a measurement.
{"formula": "HgCl2", "space_group": "Pnma", "property": "relaxed structure and ground state", "method": {"name": "r²SCAN", "program": "ABINIT 10.8.3", "in_general": "The crystal is relaxed with density functional theory in ABINIT, a plane-wave PAW code, using r²SCAN, a meta-GGA functional, with spin. DFT starts from a learned potential's guess (PET-MAD or PET-OMat) where that lies near the starting structure, and from the starting structure too where the guess goes far. A few collinear magnetic orders are tried wherever a moment survives, and the relaxation keeps the starting symmetry unless such an order lowers it. All this is at 0 K, for perfectly ordered crystals, without zero-point energy, spin–orbit coupling, a Hubbard U or long-range dispersion forces. ABINIT's PAW files are the JTH set, which was made with PBE."}, "structure": {"cell": {"a": 12.9, "b": 5.973, "c": 4.385}, "sites": [["Hg", "4c", 0.1269, 0.25, 0.0579], ["Cl", "4c", 0.2662, 0.25, 0.3902], ["Cl", "4c", 0.4894, 0.25, 0.781]], "relaxed_in": "r²SCAN", "starting_structure": "a measured one from the Crystallography Open Database", "before_relaxation": {"space_group": "Pnma", "cell": {"a": 12.735, "b": 5.963, "c": 4.325}, "sites": [["Hg", "4c", 0.126, 0.25, 0.05], ["Cl", "4c", 0.255, 0.25, 0.406], ["Cl", "4c", 0.496, 0.25, 0.806]]}}, "values": {"volume_Å3_per_atom": 28.15, "density_g_per_cm3": 5.34, "formation_energy_eV_per_atom": -0.772, "band_gap_eV": 3.15, "least_direct_gap_eV": 3.15, "magnetic_order": "none"}, "measured": ["Measured at an unlisted temperature: a = 12.735 Å, b = 5.963 Å and c = 4.325 Å (Wyckoff, Crystal Structures, volume 1, 1963; COD 9009212). The relaxed volume is 2.9% larger. In the measured cell, the relaxed fractional coordinates put every atom within 0.16 Å of its measured place."], "notes_on_the_results": {"notes": ["Relaxed HgCl₂: space group Pnma, 12 atoms in the primitive cell, 28.15 Å³ per atom, 5.34 g/cm³", "Neighbours: Hg has 2 Cl at 2.31 Å (179° apart) [4 more Cl at 3.37 to 3.44 Å]. Cl1 has 1 Hg at 2.31 Å. Cl2 has 1 Hg at 2.31 Å.", "The strongest bonds, judged by their lengths, form separate HgCl₂ groups, and the shortest contact between those is Cl–Cl at 3.35 Å.", "DFT ends in this structure both from the starting structure and from a learned potential's guess.", "Formation energy: −0.772 eV per atom, from solid Hg (space group R-3m) and Cl₂ molecules.", "Magnetism: no moments survive from a start with parallel spins.", "Band gap (r²SCAN): 3.15 eV, direct, at Γ."]}, "run_times": {"this_calculation": ["ABINIT, r²SCAN single point, 2 runs (12 atoms, spin-polarised, light settings): 3.9 min (12 k-points) and 3.9 min (18 k-points) on 16 vCPUs (Intel Xeon).", "The learned potential PET-OMat, finite-difference Hessian to precondition DFT's relaxation, 3 runs (12 atoms): 10 to 12 s each on 4 vCPUs (Intel Xeon), summing to 33 s.", "ABINIT, r²SCAN relaxation, 3 runs (12 atoms): from 17 min (64 k-points, 4 steps) to 22 min (12 k-points, 8 steps) on 16 vCPUs, summing to 58 min.", "ABINIT, r²SCAN single point with band energies (12 atoms, 30 k-points, bands at 76 k-points): 4.4 min on 16 vCPUs (Intel Xeon).", "Together these used 19 vCPU-hours."]}}